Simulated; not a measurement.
{"formula": "Sc6IrSn2", "space_group": "P-62m", "property": "relaxed structure and formation energy", "method": {"name": "r²SCAN", "program": "dft", "known_error": "On alloys and other crystals with few anions or none in our tests, it missed measured formation enthalpies by 0.05 eV per atom and volumes by 1.5% on average. Its competing phases and elements may have used any of our builds. Put on one zero, their energies agreed within 0.13 meV per atom in nine of ten, but about one magnetic run in fifty ended in another state."}, "notes": ["The values with spin–orbit coupling rest on a further run, with no atom moved and the spins started along c. All the others leave it out.", "The hull is built from a list of measured and predicted phases of these elements, in the same method. Most of those were relaxed by a learned potential and then loosely by DFT, which in a few left the potential's cell as it was.", "In our tests the cohesive energies of 22 transition metals missed by 0.4 eV per atom on average, and a compound carries its elements' errors in proportion.", "The states at the Fermi level are averaged over about 0.1 eV.", "A label such as Sc1 counts that element's sites, in the structure's order.", "The formation energy is relative to hcp Sc (ferromagnetic in r²SCAN, unlike the real metal; the moments lower that metal by about 40 meV per Sc atom), fcc Ir and grey Sn.", "Our list of phases has no other structure of this formula, so none was compared.", "r²SCAN puts grey tin, the reference for Sn, about 0.1 eV per atom too far below white tin, the metal (against the real difference in Mehl et al., arXiv:2010.07168). So a metal's formation energy can be about 0.1 eV too high for each Sn atom, as our fit to measured intermetallics also finds, with a wide scatter. That changes its energy above the hull only where elemental Sn is a competing phase."], "caution": "Some of these results are doubtful; see the notes after them.", "structure": {"cell": {"a": 7.821, "c": 3.836}, "sites": [["Sc", "3f", 0.392, 0, 0], ["Sc", "3g", 0.7588, 0, 0.5], ["Ir", "1a", 0, 0, 0], ["Sn", "2d", "1/3", "2/3", 0.5]], "relaxed_in": "r²SCAN", "before_relaxation": {"source": "a calculated one from the Alexandria database", "space_group": "P-62m", "cell": {"a": 7.846, "c": 3.817}, "sites": [["Sc", "3f", 0.3876, 0, 0], ["Sc", "3g", 0.7574, 0, 0.5], ["Ir", "1a", 0, 0, 0], ["Sn", "2d", "1/3", "2/3", 0.5]]}}, "values": {"formation_energy_eV_per_atom": -0.717, "energy_above_hull_meV_per_atom": 37, "cohesive_energy_eV_per_atom": 4.92, "band_gap_eV": 0.0, "states_at_fermi_level_per_eV_per_atom": 0.68, "unenhanced_sommerfeld_coefficient_mJ_per_K2_per_mol_of_atoms": 1.6, "density_g_per_cm3": 5.72, "volume_Å3_per_atom": 22.58, "magnetic_order": "ferromagnetic", "kind_of_order_is_decided_in_this_method": true, "net_moment_μB_per_formula_unit": 2.32, "formation_energy_with_spin_orbit_eV_per_atom": -0.717, "band_gap_with_spin_orbit_eV": 0.0, "states_at_fermi_level_with_spin_orbit_per_eV_per_atom": 0.69, "dimensions_of_bonding": 3, "is_polar": false, "nearest_neighbours_Å": {"Sc–Ir": 2.69, "Sc–Sn": 3.03}, "neighbours": {"Sc1": "1 Ir at 3.07 Å, 4 Sn at 3.08 Å and 6 Sc (4 at 3.29 and 2 at 3.45 Å)", "Sc2": "2 Ir at 2.69 Å (91° apart), 2 Sn at 3.03 Å and 8 Sc (2 at 3.27, 4 at 3.29 and 2 at 3.45 Å)", "Ir": "9 Sc (6 at 2.69 and 3 at 3.07 Å) [tricapped trigonal prism]", "Sn": "9 Sc (3 at 3.03 and 6 at 3.08 Å)"}, "shortest_distances_of_other_pairs_Å": {"Ir–Ir": 3.84, "Sn–Sn": 3.84}, "lowest_mixture_of_other_formulas": [{"formula": "Sc5Sn3", "space_group": "P6_3/mcm", "share_of_atoms": 0.593, "formation_energy_eV_per_atom": -0.753, "structure_is_from": "the Materials Project"}, {"formula": "Sc11Ir4", "space_group": "Fm-3m", "share_of_atoms": 0.397, "formation_energy_eV_per_atom": -0.746, "structure_is_from": "the Materials Project"}, {"formula": "ScIr", "space_group": "Pm-3m", "share_of_atoms": 0.011, "formation_energy_eV_per_atom": -1.122, "structure_is_from": "the Materials Project"}], "energy_above_that_mixture_meV_per_atom": 37}, "notes_on_the_results": {"notes": ["DFT reaches this structure both by itself and after a learned potential has taken the relaxation's first steps. No distortion of lower symmetry was looked for, except any that an order of spins or orbitals brings, so the crystal may be unstable against one.", "DFT often gives a metal weak moments that the real one lacks, so this one's may not be real."]}, "run_times": {"relaxation_and_ground_state": ["The learned potential PET-MAD, first guess at the structure, which DFT may not use (9 atoms): 17 s on 4 vCPUs (Intel Xeon).", "r²SCAN single point, 10 runs: from 17 s (9 atoms, 54 k-points, spin-polarised) to 1.8 min (9 atoms, 250 k-points, spin-polarised, light settings) on 4 vCPUs (AMD EPYC), summing to 7.0 min.", "r²SCAN single point, 5 runs (spin-polarised): from 22 s (9 atoms, 637 k-points) to 2.3 min (18 atoms, 312 k-points) on 16 vCPUs (AMD EPYC), summing to 5.3 min.", "r²SCAN relaxation, 3 runs (spin-polarised): from 30 s (9 atoms, 225 k-points, 9 steps) to 1.7 min (18 atoms, 120 k-points, 8 steps) on 16 vCPUs (AMD EPYC), summing to 3.5 min.", "r²SCAN relaxation (9 atoms, 112 k-points, spin-polarised, 3 steps): 30 s on 4 vCPUs (AMD EPYC).", "r²SCAN single point with band energies (9 atoms, 624 k-points, bands at 128 k-points, spin-polarised): 35 s on 16 vCPUs (AMD EPYC).", "r²SCAN single point with density of states (9 atoms, 128 k-points, 1,024-point k-mesh for the density of states, spin-polarised): 17 s on 16 vCPUs (AMD EPYC).", "r²SCAN+SOC single point with density of states (9 atoms, 128 k-points, 1,024-point k-mesh for the density of states): 43 s on 16 vCPUs (AMD EPYC).", "Together these used 3.3 vCPU-hours."]}}